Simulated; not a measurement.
{"formula": "MgCdSeS", "space_group": "P3m1", "property": "band gap", "method": {"name": "HSE06, without phonons or spin–orbit coupling, but for the values that name the coupling", "program": "dft", "known_error": "In our tests on 150 semiconductors to which it gave 1 to 4 eV, HSE06 missed the measured gap by 0.3 eV on average, and was up to about 1 eV too narrow in ionic ones."}, "notes": ["In our tests on 16 gaps under 4 eV, HSE06 with the coupling was 0.2 eV narrower than measured on average, and it can be 1 eV narrower in an ionic crystal."], "structure": {"cell": {"a": 4.176, "c": 6.747}, "sites": [["Mg", "1a", 0, 0, 0], ["Cd", "1b", "1/3", "2/3", 0.4843], ["Se", "1b", "1/3", "2/3", 0.876], ["S", "1a", 0, 0, 0.3619]], "relaxed_in": "r²SCAN+rVV10", "starting_structure": "a calculated one from the Open Quantum Materials Database"}, "values": {"band_gap_eV": 2.77, "gap_type": "direct", "valence_top_at": "Γ", "conduction_bottom_at": "Γ", "least_direct_gap_eV": 2.77, "band_gap_with_spin_orbit_eV": 2.71}, "ground_state": {"method": "r²SCAN+rVV10", "program": "dft", "energy_above_hull_meV_per_atom": 79, "band_gap_eV": 2.23, "magnetic_order": "none"}, "notes_on_the_results": {"notes": ["The gap with spin–orbit coupling is HSE06's, less the 0.06 eV that the coupling takes from the gap in r²SCAN on this structure."]}, "run_times": {"this_property": ["HSE06 single point with band energies (4 atoms, 144 k-points, bands at 1 k-point): 22 s on 16 vCPUs (AMD EPYC).", "r²SCAN single point, 2 runs (4 atoms): 6 s (144 k-points) and 7 s (450 k-points) on 4 vCPUs (AMD EPYC).", "r²SCAN single point with band energies, 2 runs (4 atoms, 144 k-points): 5 s (bands at 4 k-points) and 7 s (bands at 82 k-points) on 4 vCPUs (AMD EPYC).", "r²SCAN+SOC single point with band energies (4 atoms, 144 k-points, with a search for the band edges over many further k-points): 13 s on 16 vCPUs (AMD EPYC).", "Together these used 11 vCPU-minutes.", "Of these, the runs added for a study of the band edges with spin–orbit coupling (methods run: r²SCAN, r²SCAN+SOC) used 5.1 vCPU-minutes.", "A calculation may also rest on runs that weren't added for it."]}}